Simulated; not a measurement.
{"formula": "Ca3MnFe2O8", "space_group": "P2_1", "property": "surface energy and band edges", "of": {"face": "(0 1 0)", "terminations": ["1.5 O (out of 2 O), with O at 0.76 Å beneath it as cut", "0.5 O (out of 2 O), with 2 O at 0.12 Å, Fe at 1.09 Å, Ca2MnFeO at 1.34 Å, CaO2 at 1.52 Å, O at 1.89 Å, 2 O at 2.66 Å and 2 O at 2.80 Å beneath it as cut"]}, "method": {"name": "r²SCAN+U (U = 1.7 eV on Mn and 2.5 eV on Fe) on a slab, with HSE06 for the band edges that are marked so", "program": "dft"}, "notes": ["The cut shares one plane's atoms unevenly between the two sides, and a face that ends in a whole plane can have very different values.", "The cut breaks 18.9 Ca–O (2.31 to 2.95 Å), 5.8 Fe–O (1.91 to 2.02 Å) and 2.5 Mn–O (1.88 to 1.92 Å) bonds per nm², besides 1.6 Ca–O (2.99 Å) contacts, for the two new faces together.", "The slab's two sides differ, so its energy and stress are their means, and any pair of numbers is in the order of the terminations.", "With a U, the d or f electrons at a face may have several states, and no other was sought.", "The slab is bare and stoichiometric. A learned potential (PET-OMat) chose its cut and starting positions, from which r²SCAN+U relaxed it, with its middle held.", "The remaining notes are on the crystal's structure and ground state.", "In our tests on oxides, the gap in r²SCAN with a U missed measured ones by 0.5 eV on average, and was about as often too wide as too narrow.", "r²SCAN+U can choose the wrong magnetic order, or give one to a crystal that really has none."], "caution": "Some of these results are doubtful; see the notes after them.", "structure": {"cell": {"a": 5.489, "b": 5.374, "c": 11.067, "beta": 90.14}, "sites": [["Ca", "2a", 0.2247, -0.0018, 0.1914], ["Ca", "2a", 0.2244, 0, 0.8079], ["Ca", "2a", 0.2355, 0.0407, 0.5001], ["Mn", "2a", 0.2595, 0.5189, 0.6691], ["Fe", "2a", 0.2594, 0.5187, 0.3328], ["Fe", "2a", 0.3166, 0.4618, 0.9985], ["O", "2a", 0.0031, 0.7857, 0.3516], ["O", "2a", 0.0208, 0.7766, 0.6473], ["O", "2a", 0.1792, 0.5439, 0.1452], ["O", "2a", 0.1818, 0.5413, 0.8486], ["O", "2a", 0.329, 0.5089, 0.5053], ["O", "2a", 0.3688, 0.1107, 0.0002], ["O", "2a", 0.4797, 0.2594, 0.6999], ["O", "2a", 0.4882, 0.2487, 0.301]], "relaxed_in": "r²SCAN+U (U = 1.7 eV on Mn and 2.5 eV on Fe)", "starting_structure": "a guess, made by putting other elements into another crystal's structure, and relaxing or resizing it with learned potentials", "slab": {"atoms": 168, "thickness_A": 16.1, "surface_cell": {"a": 10.98, "b": 11.07, "gamma": 90.1}}}, "values": {"mean_surface_energy_J_per_m2": null, "ionisation_energy_eV": null, "electron_affinity_eV": null}, "ground_state": {"method": "r²SCAN+U", "program": "dft", "energy_above_hull_meV_per_atom": 0, "magnetic_order": "antiferromagnetic"}, "notes_on_the_results": {"notes": ["The slab, or the cell that it's set against, may not have kept the crystal's state of spins and orbitals, since the slab has under a quarter of that cell's gap. So its figures are unreliable, and none is given as a value."], "on_the_method": {"known_error": "None applies, since it gives no value."}}, "run_times": {"this_property": ["The learned potential PET-OMat, first guess at the structure, which DFT may not use (56 atoms): 13 s on 4 vCPUs (Intel Xeon).", "The learned potential PET-OMat, screening and relaxations of candidate slabs, 5 runs: from 10 s (at most 96 atoms) to 9.1 min (at most 200 atoms, 10 faces) on 16 vCPUs, summing to 15 min.", "r²SCAN+U single point, 20 runs (spin-polarised): from 32 s (56 atoms, 6 k-points, cell with vacuum) to 12 min (112 atoms, 9 k-points, cell with vacuum) on 16 vCPUs, summing to 72 min.", "r²SCAN+U single point, 4 runs (spin-polarised, cell with vacuum): from 7.2 min (112 atoms, 55 k-points) to 36 min (168 atoms, 25 k-points) on 32 vCPUs, summing to 73 min.", "r²SCAN+U relaxation in a fixed cell, 9 runs (spin-polarised, cell with vacuum): from 36 s (56 atoms, 6 k-points, 6 steps) to 13 min (168 atoms, 6 k-points, 8 steps) on 16 vCPUs, summing to 40 min.", "r²SCAN+U single point with band energies (112 atoms, 55 k-points, bands at 22 k-points, spin-polarised, cell with vacuum): 12 min on 32 vCPUs (AMD EPYC).", "r²SCAN+U single point with band energies, 4 runs (spin-polarised): from 26 s (56 atoms, 12 k-points, bands at 1 k-point) to 17 min (112 atoms, 8 k-points, bands at 18 k-points, cell with vacuum) on 16 vCPUs, summing to 42 min.", "HSE06 single point with band energies (56 atoms, 12 k-points, bands at 2 k-points, spin-polarised): 3.3 min on 32 vCPUs (AMD EPYC).", "HSE06 single point, 3 runs (56 atoms, spin-polarised, cell with vacuum): from 4.5 min (6 k-points) to 6.0 min (8 k-points) on 16 vCPUs, summing to 15 min.", "HSE06 single point (112 atoms, 4 k-points, spin-polarised, cell with vacuum): 14 min on 32 vCPUs (Intel Xeon).", "Together these used 103 vCPU-hours.", "These runs were for 5 cuts of its faces together."]}}